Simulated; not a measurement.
{"formula": "Sr2LaPd", "space_group": "P4/nmm", "property": "relaxed structure and formation energy", "method": {"name": "r²SCAN", "program": "dft", "known_error": "On alloys and other crystals with few anions or none in our tests, it missed measured formation enthalpies by 0.05 eV per atom and volumes by 1.5% on average. Its competing phases and elements may have used any of our builds. Put on one zero, their energies agreed within 0.13 meV per atom in nine of ten, but about one magnetic run in fifty ended in another state."}, "notes": ["A learned potential took the relaxation's first steps, and DFT finished it. No distortion of lower symmetry was looked for, except any that an order of spins or orbitals brings, so the crystal may be unstable against one.", "The hull is built from a list of measured and predicted phases of these elements, in the same method. Most of those were relaxed by a learned potential and then loosely by DFT, which in a few left the potential's cell as it was.", "In our tests the cohesive energies of 22 transition metals missed by 0.4 eV per atom on average, and a compound carries its elements' errors in proportion.", "The states at the Fermi level are averaged over about 0.1 eV.", "A label such as Sr1 counts that element's sites, in the structure's order."], "caution": "Some of these results are doubtful; see the notes after them.", "values": {"formation_energy_eV_per_atom": -0.39, "energy_above_hull_meV_per_atom": 32, "cohesive_energy_eV_per_atom": 3.3, "band_gap_eV": 0.0, "states_at_fermi_level_per_eV_per_atom": 0.72, "unenhanced_sommerfeld_coefficient_mJ_per_K2_per_mol_of_atoms": 1.69, "density_g_per_cm3": 4.15, "volume_Å3_per_atom": 42.06, "magnetic_order": "ferromagnetic", "kind_of_order_is_decided_in_this_method": true, "dimensions_of_bonding": 3, "is_polar": false, "nearest_neighbours_Å": {"La–Pd": 2.99, "Sr–Pd": 3.07, "Sr–Sr": 4.22}, "neighbours": {"Sr1": "12 Sr (4 at 4.22, 4 at 4.37 and 4 at 4.38 Å) [cuboctahedron]", "Sr2": "1 Pd at 3.07 Å, 8 Sr (4 at 4.22 and 4 at 4.38 Å) and 4 La at 4.37 Å", "La": "5 Pd (4 at 2.99 and 1 at 3.00 Å) [square pyramid]", "Pd": "5 La (4 at 2.99 and 1 at 3.00 Å) and 1 Sr at 3.07 Å"}, "lowest_mixture_of_other_formulas": [{"formula": "LaPd", "space_group": "Cmcm", "share_of_atoms": 0.5, "formation_energy_eV_per_atom": -0.844, "structure_is_from": "the Materials Project"}, {"formula": "Sr", "share_of_atoms": 0.5}], "energy_above_that_mixture_meV_per_atom": 32}, "structure": {"origin_choice": 2, "cell": {"a": 4.224, "c": 18.86}, "sites": [["Sr", "2c", 0.25, 0.25, 0.0846], ["Sr", "2c", 0.25, 0.25, 0.7454], ["La", "2c", 0.25, 0.25, 0.4239], ["Pd", "2c", 0.25, 0.25, 0.5827]], "relaxed_in": "r²SCAN", "before_relaxation": {"source": "a calculated one from the Alexandria database", "space_group": "P4/nmm", "origin_choice": 2, "cell": {"a": 4.245, "c": 18.354}, "sites": [["Sr", "2c", 0.25, 0.25, 0.0821], ["Sr", "2c", 0.25, 0.25, 0.7513], ["La", "2c", 0.25, 0.25, 0.4215], ["Pd", "2c", 0.25, 0.25, 0.5845]]}}, "notes_on_the_results": {"notes": ["The formation energy is relative to fcc Sr (ferromagnetic in r²SCAN, unlike the real metal; the moments lower that metal by about 8 meV per Sr atom), double hcp La and fcc Pd (ferromagnetic in r²SCAN, unlike the real metal; the moments lower that metal by about 10 meV per Pd atom).", "Learned potentials relaxed some other structures of this formula and put them higher, and DFT didn't calculate them. The nearest is in space group Cmcm, and is estimated to lie about 60 meV per atom higher.", "The relaxed crystal is itself among the listed phases, one from Alexandria.", "DFT often gives a metal weak moments that the real one lacks, so this one's may not be real.", "In its magnetic order, a distortion shifts atoms by up to 0.01 Å, which is averaged out in the structure that is given."]}, "run_times": {"relaxation_and_ground_state": ["The learned potential PET-MAD, first guess at the structure, which DFT may not use (8 atoms): 12 s on 4 vCPUs (Intel Xeon).", "r²SCAN single point, 8 runs (8 atoms): from 8 s (100 k-points, light settings) to 1.7 min (98 k-points, spin-polarised, light settings) on 4 vCPUs (AMD EPYC), summing to 5.5 min.", "r²SCAN single point, 2 runs (16 atoms, spin-polarised, light settings): 12 s (50 k-points) and 14 s (72 k-points) on 16 vCPUs (AMD EPYC).", "r²SCAN relaxation (8 atoms, 128 k-points, 5 steps): 31 s on 4 vCPUs (AMD EPYC).", "r²SCAN relaxation, 2 runs (8 atoms, 288 k-points): 15 s (4 steps) and 2.4 min (spin-polarised, 5 steps) on 16 vCPUs (AMD EPYC).", "r²SCAN single point with band energies, 2 runs (8 atoms, 288 k-points, bands at 100 k-points, spin-polarised): 56 to 77 s each on 16 vCPUs (AMD EPYC).", "Together these used 1.8 vCPU-hours."]}}